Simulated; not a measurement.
{"formula": "Ca6HfO8", "space_group": "Fm-3m", "property": "point defect", "of": {"defect": "F on O's site", "site": ["O", "24e", 0.2202, 0, 0]}, "method": {"name": "r²SCAN supercell at one k-point, searched from several starting structures in PBEsol, corrected for its size, and set against HSE06's band edges", "program": "VASP 6.6.1, with our DFT code for the band edges and the permittivity, and pydefect 0.10.1 for the correction", "known_error": "Twenty donors' levels were 0.15 eV from measured ones on average, but the seven deeper than 0.1 eV were 0.4 off and the worst 1.4; formation energies were 0.5 eV off for Schottky and Frenkel pairs, nearly all in halides, and a like calculation of neutral oxygen vacancies was 0.8 eV off."}, "notes": ["The remaining notes are on the crystal's structure and ground state.", "The gap in r²SCAN is typically 20 to 30% too narrow, by our tests."], "caution": "Some of these results are doubtful; see the notes after them.", "structure": {"cell": {"a": 9.529}, "sites": [["Ca", "24d", 0, 0.25, 0.25], ["Hf", "4a", 0, 0, 0], ["O", "8c", 0.25, 0.25, 0.25], ["O", "24e", 0.2202, 0, 0]], "relaxed_in": "r²SCAN", "starting_structure": "a calculated one from the Materials Project"}, "values": {"host_band_gap_eV": 5.85, "stable_charges": [1, 0], "further_charges_may_be_stable": true, "transition_levels": [{"charges": "+1/0", "above_valence_band_eV": null, "below_conduction_band_eV": null}], "formation_energy_with_fermi_level_at_valence_band_top_eV": {"+1": -3.8, "0": null}, "formation_energy_with_fermi_level_in_mid_gap_eV": -0.88, "growth_for_these_energies": {"favours_the_defect": "most", "chemical_potentials_from_elements_at_0_K_eV": {"F": -6.1, "O": -5.9}, "in_equilibrium_with": ["the phases into which the crystal would decompose, in its place", "solid CaO from the Materials Project", "solid CaHfO₃ from the Materials Project", "solid CaF₂ from the Materials Project", "solid Hf₆O (structure by analogy)"]}, "unpaired_electrons": {"+1": 0, "0": 1}}, "ground_state": {"method": "r²SCAN", "program": "our DFT code", "energy_above_hull_meV_per_atom": 12, "magnetic_order": "none"}, "notes_on_the_results": {"notes": ["Charges from +1 to −1 were calculated, in a supercell of 60 atoms whose images lie 9.5 Å apart. There, at one mean-value k-point, away from Γ, VASP relaxed eleven defect structures with PBEsol, and then, with r²SCAN, the best at each charge that the defect held. A relaxation stops, often at its first step in the second functional, once it is predicted to gain under 4 meV more in the first or 8 meV in the second, and that gain is counted. One that runs out of steps may have up to 50 meV left. The size correction (after Kumagai and Oba) uses a static permittivity of 12.4. Of two sites it is on the one that is lowest at a charge of +1, by 0.26 eV in PBEsol. Its other charges were started only there, and on another site its levels may differ.", "Aligned by the mean electrostatic potential, HSE06's valence-band top lies 0.72 eV below r²SCAN's, and its conduction-band bottom 0.39 eV above r²SCAN's, whose gap is 4.73 eV with the supercell's settings. These values leave out spin–orbit coupling, which narrows the ground state's gap by 0.04 eV. Unless it is said below, a deep level stays put while those edges move, so its depth changes by that edge's shift.", "It isn't known whether the defect can turn negative.", "At a charge of +1, it has 1 Hf at 2.31 Å and 4 Ca at 2.49 Å, where O had 1 Hf at 2.10 Å and 4 Ca at 2.40 Å. At a charge of 0 the defect has the localised electron. 39% of its orbital is on one Hf, with 25% in all on three Ca nearby. The Hf's 5 bonds to O, of 1.98 to 2.07 Å, lengthen by between 0.01 and 0.07 Å, and its bond to F, of 2.31 Å, lengthens by 0.06 Å.", "These energies put the crystal 12 meV per atom above its competing phases of other formulas, which is within the functional's error, so it is taken as level with them, which narrows the chemical potentials' range or fixes them.", "The following capture's numbers are only for information, and aren't settled, since the energy of one of its two charges isn't. At a charge of 0 the defect can capture a hole from the valence-band top, which frees 5.65 eV. The atoms then move, by 1.8 amu^½ Å in mass-weighted distance, and give 1.11 eV to phonons, so the emission peaks at 4.55 eV. Of that relaxation, 0.40 eV is the correction for the cell's size, mostly for the ions' polarisation beyond it. The motion and its forces are only those within the cell. By the forces that set off that motion, the phonons' mean energy is 60 meV, and so the Huang–Rhys factor is 18. That makes the band 0.61 eV wide at half its height in the cold, and 0.67 eV at 300 K. The two states' parabolas cross 4.7 eV up, which is the classical barrier to capture without light. Any error in HSE06's gap passes into these energies.", "At a charge of −1 the extra electrons spread widely from each of the search's usual starting structures that settled in PBEsol, whose conduction band lies too low. So four distorted starting structures were relaxed again at a k-point where that band lies 0.55 eV higher. None gave a settled structure with those electrons localised in the gap. A DX centre isn't ruled out.", "At a charge of 0 the electron is loosely trapped. In our tests such ones came out up to 1.1 eV deeper than in HSE06, so that charge's energy and levels aren't settled.", "These numbers aren't settled, and are only for information. With the Fermi level at the valence-band top, the formation energy came out at 1.85 eV at a charge of 0. A localised carrier's energy is from an orbital of the distorted cell without it, and moves with its band edge from r²SCAN to HSE06. Counted from the valence-band top, the runs put the level (+1/0) at 5.65 eV.", "F₂ and O₂ are taken as no richer than at 1000 K and 1 bar, and all else is at 0 K. With the Fermi level less than 3.80 eV above the valence-band top its energy is below zero, so it would form until it had pushed the Fermi level back.", "Only the nearest neighbours are listed, so longer bonds may be left out. HSE06 often makes so wide a gap too narrow, by a few tenths of an eV or, in the widest, by over 2 eV, so levels may lie further from one edge or both than is given, and one just inside the true gap may be missed. The edges' error also passes into the formation energies of charged states, and of those with a shallow or localised carrier."]}, "run_times": {"this_property": ["Our DFT code, r²SCAN single point (15 atoms, 4×4×4 k-mesh): 7 s on 4 vCPUs (AMD EPYC).", "Our DFT code, HSE06 single point (15 atoms, 3×3×3 k-mesh): 24 s on 16 vCPUs (AMD EPYC).", "Our DFT code, r²SCAN single point with band energies (15 atoms, 5×5×5 k-mesh, bands at 4 k-points): 7 s on 4 vCPUs (AMD EPYC).", "Our DFT code, r²SCAN DFPT Γ-point phonons, permittivity and Born charges with their ground state (15 atoms, 4×4×4 k-mesh, further k-points of its own for the field's response): 23 s on 16 vCPUs (AMD EPYC).", "pydefect, finite-size charge corrections, 14 runs: 2 to 5 s each on 4 vCPUs (AMD EPYC), summing to 42 s.", "Its runs, timed or not, include those on the perfect crystal, and any on an element, but not those behind its hull of competing phases."]}}